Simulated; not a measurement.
{"formula": "ScCrCo2Sb2", "space_group": "Pmn2_1", "property": "Bader charges", "method": {"name": "r²SCAN, with Bader's analysis of the density", "program": "our DFT code", "known_error": "In our tests on over 100 crystals, our DFT code's and VASP's mean charges of an element differed by 0.01 e in the median, and by about 0.3 e at most, in perchlorates, where our DFT code's match a calculation with all the electrons."}, "notes": ["Sites are numbered by element in the order of the structure's list, and are given only where an element's atoms differ by 0.05 e or more.", "A Bader charge is not an oxidation state: in a salt it's usually smaller, and in an alloy it also counts how the atoms share the space.", "Our own script averages the atoms' charges, and gives any maximum of the density on a bond between two like atoms of a non-metal or metalloid to those atoms.", "Electrons between the atoms, as in an electride, count as an atom's unless the density has a maximum there.", "The values leave out spin–orbit coupling.", "The remaining notes are on the crystal's structure and ground state.", "r²SCAN puts the magnetic metals Cr, Fe and Co too low in energy beside many of their compounds, so one that has been made can seem unstable, most of all where that element is among its competing phases.", "r²SCAN can give a metal moments that are too large, or that the real one lacks, and can choose the wrong order."], "values": {"mean_charges_e": {"Sc": 1.52, "Cr": 0.81, "Co": -0.65, "Sb": -0.51}, "charges_of_unlike_sites_e": {"Co1": -0.56, "Co2": -0.75, "Sb1": -0.6, "Sb2": -0.42}, "mean_basin_volumes_Å3": {"Sc": 11.1, "Cr": 12.7, "Co": 15.5, "Sb": 26.0}}, "structure": {"cell": {"a": 4.24, "b": 8.435, "c": 5.965}, "sites": [["Sc", "2a", 0, 0.1244, 0], ["Cr", "2a", 0, 0.6238, 0.0202], ["Co", "2a", 0, 0.3841, 0.2655], ["Co", "2a", 0, 0.8587, 0.2395], ["Sb", "2a", 0, 0.1265, 0.4955], ["Sb", "2a", 0, 0.6224, 0.5194]], "relaxed_in": "r²SCAN", "starting_structure": "a calculated one from the Open Quantum Materials Database"}, "ground_state": {"method": "r²SCAN", "program": "our DFT code", "energy_above_hull_meV_per_atom": 90, "magnetic_order": "ferrimagnetic"}, "run_times": {"this_property": ["Our DFT code, r²SCAN single point with Bader charges (12 atoms, 432 k-points, spin-polarised): 2.0 min on 16 vCPUs (AMD EPYC)."]}}